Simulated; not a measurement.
{"property": "how strain changes a hop's barrier", "host": "WC-type TaN", "formula": "TaN", "defect": "F on a site of N paired with a vacancy of N", "symbol": "F_N–v_N", "method": "Plane-wave PAW DFT, in a supercell of 96 sites with 5×5×4 k-points, Methfessel–Paxton smearing of 0.2 eV and the defect's own symmetry, at 0 K and without vibrations, dispersion or spin–orbit coupling. The starts are the lowest form and the highest saddle of the lowest path for long-range travel that a search with elastic bands had found in r²SCAN, without strain and with an older build. That path keeps the vacancy within 4.2 Å of the guest. PBEsol relaxed the atoms to 0.005 eV/Å without strain, and to 0.01 at each strain of the series. The saddle, to twice those forces, came from a minimum-mode search on 2×2×2 k-points that tested its curvature and order once but not its ends, and was mostly followed by relaxations across that mode and our own Newton steps along it. r²SCAN and RPBE each moved the atoms again, without strain. Each method has its own lattice and elastic constants, and its cutoff's middle is 510 eV in PBEsol, 570 eV in r²SCAN and 510 eV in RPBE. Each relaxed cell was searched for lower electronic states of that symmetry. A strained one starts from the unstrained structure and magnetic order, so another form may come lower under strain. Dipoles come from the stress less the perfect supercell's, averaged over the defect's own symmetry.", "known_error": "This kind missed its check against measurements. The main methods missed five measured migration volumes, all small and four of them in metals, by 93% of their mean size on average, and one in its sign. PBEsol came within 15% on average of ten activation volumes of diffusion in Cu, Ag, Au and Al, but those are mostly the vacancy's formation. Five interstitials' anisotropies at rest in bcc metals came within 4% on average, though four were measured only as one range. No compound or saddle's anisotropy was checked. The k-mesh suits the barrier and the migration volume, in which its error mostly cancels, but is coarse for each state's own relaxation volume and dipole. ", "definitions": "Strain and stress are positive in tension. The conventional cell's a lies along x and its b in the plane of x and y, and tensors are listed as xx, yy, zz, yz, xz and xy. The elastic dipole is minus the formation energy's slope in the strain, with the atoms' chemical potentials fixed. The relaxation volume is that energy's slope in the pressure, where 1 Å³ is 6.24 meV/GPa. It's the crystal's change of volume at a fixed number of sites. An atom's listed neighbours are only its nearest, and may leave out bonds that are over about a tenth longer. So these volumes and the series leave out the new site that a vacancy's atom may take elsewhere, which its formation volume and enthalpy would include. The barrier is the saddle's energy over the lowest form's, which needn't lie beside it, and leaves out the defect's formation. The migration dipole is the saddle's less the mean over the lowest form's orientations, and a positive migration volume means that pressure raises the barrier. Under biaxial strain the crystal is a film on the named plane with a free face, and under uniaxial stress a bar along the named direction with free sides, both by linear elasticity. Slopes are for the printed orientation under each equivalent plane or direction. The series takes at each sign the one that lowers the energy most, as if the defect could turn, and does so for the form and the saddle separately, so it gives the easiest copy of this hop, which needn't be enough for long-range travel. The barrier's slopes hold only while a strain splits the lowest form's orientations by less than kT.", "notes": ["In this host the slopes under biaxial strain or uniaxial stress may depend on the k-mesh. In three of eight repeats on a finer k-mesh in non-cubic metals, a single defect's slope under biaxial strain or uniaxial stress moved by 12 to 17%, while its volume held.", "Another form lay within 0.15 eV of the lowest, and could fall below it under strain.", "Without strain, one such path runs only within one plane, or any equivalent one, and the search found none as low that spreads further.", "At some strains the program doubted the state or energy of the lowest form (carriers_across_gap).", "In PBEsol the program doubted the state or energy of the saddle (carriers_across_gap).", "In r²SCAN the program doubted the state or energy of the saddle (carriers_across_gap).", "In RPBE the program doubted the state or energy of the saddle (carriers_across_gap)."], "host_crystal": {"space_group": "P-6m2", "a_b_c_Å": {"PBEsol": [2.924, 2.924, 2.871], "r²SCAN": [2.936, 2.936, 2.885], "RPBE": [2.964, 2.964, 2.913]}, "volume_per_atom_Å3": {"PBEsol": 10.63, "r²SCAN": 10.77, "RPBE": 11.08}, "bulk_modulus_GPa": {"PBEsol": 359, "r²SCAN": 356, "RPBE": 319}, "elastic_constants_in_PBEsol_GPa": {"C11": 666, "C12": 216, "C13": 156, "C33": 852, "C44": 254, "C66": 225}}, "lowest_form": {"structure_in_PBEsol": {"point_group_within_0.04_Å": "1", "in_words": "One F has 5 Ta at 2.17 to 2.39 Å, and lies 0.20 Å from a site of N, which in the perfect crystal has 6 neighbours at a mean 2.22 Å. A site of N, which in the perfect crystal has 6 neighbours at a mean 2.22 Å, is empty, with 6 Ta at 2.06 to 2.25 Å from its middle.", "nearest_atoms_Å": ["F -1.53 -0.07 1.46", "Ta 0.20 0.93 -0.14", "Ta -1.40 -1.68 2.90", "Ta 2.97 0.93 -2.88", "Ta 1.53 -1.63 -2.87", "Ta -1.39 -1.67 -0.07", "Ta -2.90 0.93 2.90", "Ta 3.00 0.93 -0.02", "Ta 1.52 -1.65 0.00", "Ta 0.06 0.95 -2.91", "Ta -2.88 0.94 -0.07", "Ta 0.13 0.94 2.86"]}, "Bader_charges_and_volumes_in_PBEsol": "F -0.82 e and 8.2 Å³; the perfect host's N -1.57 e and 9.6 Å³; the perfect host's Ta +1.57 e and 11.6 Å³", "elastic_dipole_eV": {"PBEsol": [2.1, 7.6, 10.6, -3.4, 2.4, 1.4], "r²SCAN": [1.4, 8.2, 11.5, -4.2, 2.4, 1.2], "RPBE": [3.4, 8.4, 12.4, -3.5, 2.9, 1.5]}, "relaxation_volume_Å3": {"PBEsol": 2.9, "r²SCAN": 3.1, "RPBE": 3.9}}, "saddle": {"structure_in_PBEsol": {"point_group_within_0.04_Å": "mm2", "in_words": "One F has 6 Ta at 2.26 to 2.41 Å, and lies on a site of N, which in the perfect crystal has 6 neighbours at a mean 2.22 Å. One N lies between the sites, with 2 Ta at 2.00 Å and 1 N at 2.23 Å. A site of N, which in the perfect crystal has 6 neighbours at a mean 2.22 Å, is empty, with 6 Ta at 2.21 to 2.25 Å from its middle. A second has the same distances.", "nearest_atoms_Å": ["F -1.80 -1.04 0.00", "N 0.90 0.52 0.00", "Ta -0.20 -0.12 1.54", "Ta -0.20 -0.12 -1.54", "Ta 1.21 2.34 1.42", "Ta 2.63 -0.12 1.42", "Ta 1.21 2.34 -1.42", "Ta 2.63 -0.12 -1.42", "Ta -1.77 2.36 1.44", "Ta 1.16 -2.71 -1.44", "Ta 1.16 -2.71 1.44", "N 2.83 1.63 0.00", "Ta -1.77 2.36 -1.44", "Ta -1.71 -2.74 1.48", "Ta -3.23 -0.11 -1.48", "Ta -3.23 -0.11 1.48", "Ta -1.71 -2.74 -1.48"]}, "Bader_charges_and_volumes_in_PBEsol": "F -0.83 e and 8.4 Å³; N -1.61 e and 9.6 Å³", "elastic_dipole_eV": {"PBEsol": [10.5, 6.1, 20.7, 0.0, 0.0, 3.8], "r²SCAN": [11.0, 7.2, 23.3, 0.0, 0.0, 3.3], "RPBE": [11.1, 8.1, 23.6, 0.0, 0.0, 2.6]}, "relaxation_volume_Å3": {"PBEsol": 5.3, "r²SCAN": 6.0, "RPBE": 6.9}}, "hop": {"largest_moves_between_its_ends": "N by (1.4, -2.5, 0.0) Å", "barrier_eV": {"PBEsol": 3.21, "r²SCAN": 3.58, "RPBE": 3.11}, "migration_dipole_eV": {"PBEsol": [5.6, 1.2, 10.1, 0.0, 0.0, 3.8], "r²SCAN": [6.2, 2.4, 11.8, 0.0, 0.0, 3.3], "RPBE": [5.2, 2.2, 11.2, 0.0, 0.0, 2.6]}, "migration_volume_Å3": {"PBEsol": 2.4, "r²SCAN": 2.9, "RPBE": 3.0}, "slopes_of_the_barrier": {"meV_per_%_of_biaxial_strain": {"(0 0 1)": {"PBEsol": -31, "r²SCAN": -46, "RPBE": -36}}, "meV_per_%_of_strain_under_uniaxial_stress": {"[1 0 0], [1 1 0]": {"PBEsol": -39, "r²SCAN": -41, "RPBE": -32}, "[0 1 0]": {"PBEsol": 46, "r²SCAN": 33, "RPBE": 26}}}, "classical_rates_with_an_assumed_prefactor_of_1e13_per_s": {"at_400_°C": {"log10_of_hops_per_s": {"PBEsol": -11.1, "r²SCAN": -13.8, "RPBE": -10.3}, "factor_at_1_GPa_of_pressure": {"PBEsol": 0.77, "r²SCAN": 0.73, "RPBE": 0.73}, "range_of_the_methods_in_decades": 3.5}}}, "agreement_of_the_methods": "Each of the defect's volumes and slopes has 3 methods. Of the 6 that aren't close to zero, they agree on every sign, and their range is a median 24% of the largest size.", "series_in_PBEsol": {"hydrostatic_pressure": {"volume_change_%": [-1.5, 0.0, 1.5], "pressure_GPa": [5.57, 0.0, -5.19], "lowest_form": {"mean_distance_from_F_to_its_5_nearest_Ta_Å": [2.242, 2.255, 2.267], "mean_distance_from_an_empty_site_of_N_to_its_neighbours_Å": [2.186, 2.2, 2.213]}, "saddle": {"mean_distance_from_F_to_its_6_nearest_Ta_Å": [2.294, 2.31, 2.325], "mean_distance_from_an_empty_site_of_N_to_its_neighbours_less_any_that_has_left_its_site_Å": [2.219, 2.233, 2.246]}, "barrier_eV": [3.294, 3.214, 3.133]}, "biaxial_strain_on_(0 0 1)": {"strain_%": [-2.0, -1.0, 0.0, 1.0, 2.0], "stress_GPa": [-17.87, -8.59, 0.0, 7.93, 15.24], "volume_change_per_unit_strain": 1.63, "lowest_form": {"mean_distance_from_F_to_its_5_nearest_Ta_Å": [2.236, 2.245, 2.255, 2.266, 2.278], "mean_distance_from_an_empty_site_of_N_to_its_neighbours_Å": [2.178, 2.188, 2.2, 2.213, 2.226]}, "saddle": {"mean_distance_from_F_to_its_6_nearest_Ta_Å": [2.286, 2.298, 2.31, 2.322, 2.335], "mean_distance_from_an_empty_site_of_N_to_its_neighbours_less_any_that_has_left_its_site_Å": [2.214, 2.223, 2.233, 2.242, 2.253]}, "barrier_eV": [3.287, 3.247, 3.214, 3.185, 3.159]}, "uniaxial_stress_along_[1 0 0]_unless_another_is_named": {"strain_%": [-1.0, 0.0, 1.0], "stress_GPa": [-6.01, 0.0, 5.63], "volume_change_per_unit_strain": 0.58, "lowest_form": {"direction": ["[1 0 0]", null, "[1 1 0]"], "mean_distance_from_F_to_its_5_nearest_Ta_Å": [2.253, 2.255, 2.257], "mean_distance_from_an_empty_site_of_N_to_its_neighbours_Å": [2.196, 2.2, 2.204]}, "saddle": {"direction": ["[0 1 0]", null, "[1 0 0]"], "mean_distance_from_F_to_its_6_nearest_Ta_Å": [2.304, 2.31, 2.313], "mean_distance_from_an_empty_site_of_N_to_its_neighbours_less_any_that_has_left_its_site_Å": [2.228, 2.233, 2.236]}, "barrier_eV": [3.202, 3.214, 3.207]}}, "run_times": ["PBEsol relaxation and search for lower states of the perfect supercell, in the DFT code (96 atoms): 102 s on 32 vCPUs (AMD EPYC).", "PBEsol relaxation and search for lower states, in the DFT code, in which at least one calculation stopped for want of memory (95 atoms): 449 s on 32 vCPUs (AMD EPYC).", "PBEsol relaxation and search for lower states, in the DFT code (95 atoms): 835 s on 32 vCPUs (AMD EPYC).", "PBEsol relaxations and searches for lower states under strain of the perfect supercell, in the DFT code, 5 runs (96 atoms): 244 to 981 s each on 32 vCPUs (AMD EPYC, Intel Xeon).", "PBEsol relaxations and searches for lower states under strain, in the DFT code, in which at least one calculation stopped for want of memory, 3 runs (95 atoms): 463 to 930 s each on 32 vCPUs (AMD EPYC, Intel Xeon).", "PBEsol relaxations and searches for lower states under strain, in the DFT code, 3 runs (95 atoms): 1,827 to 2,876 s each on 32 vCPUs (AMD EPYC).", "PBEsol saddle search, in the DFT code (95 atoms): 1,181 s on 32 vCPUs (Intel Xeon).", "PBEsol saddle search and search for lower states, in the DFT code (95 atoms): 609 s on 32 vCPUs (Intel Xeon).", "PBEsol saddle searches and searches for lower states under strain, in the DFT code, 3 runs (95 atoms): 1,237 to 1,936 s each on 32 vCPUs (AMD EPYC, Intel Xeon).", "r²SCAN relaxation and search for lower states of the perfect supercell, in the DFT code (96 atoms): 177 s on 32 vCPUs (AMD EPYC).", "r²SCAN relaxation and search for lower states, in the DFT code, in which at least one calculation stopped for want of memory (95 atoms): 552 s on 32 vCPUs (AMD EPYC).", "r²SCAN relaxation and search for lower states, in the DFT code (95 atoms): 1,925 s on 32 vCPUs (Intel Xeon).", "r²SCAN saddle search and search for lower states, in the DFT code (95 atoms): 1,032 s on 32 vCPUs (Intel Xeon).", "RPBE relaxation and search for lower states of the perfect supercell, in the DFT code (96 atoms): 99 s on 32 vCPUs (AMD EPYC).", "RPBE relaxation and search for lower states, in the DFT code, in which at least one calculation stopped for want of memory (95 atoms): 406 s on 32 vCPUs (AMD EPYC).", "RPBE relaxation and search for lower states, in the DFT code (95 atoms): 1,534 s on 32 vCPUs (Intel Xeon).", "RPBE saddle search and search for lower states, in the DFT code (95 atoms): 847 s on 32 vCPUs (Intel Xeon)."]}